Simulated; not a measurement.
{"formula": "C12H8O4", "space_group": "P-1", "property": "refractive index and optical absorption", "method": {"name": "r²SCAN+rVV10 by independent particles, moved to HSE06's gap, without excitons, local fields, phonons or spin–orbit coupling", "program": "dft", "known_error": "In our tests on three crystals of molecules or rare-gas atoms the refractive index was 6 to 9% too high, partly because their relaxed cells are denser than the measured ones."}, "notes": ["Local fields, which are strong in a molecule or a molecular ion, would lower the index most along its bonds, and can halve the birefringence, though they hardly changed a carbonate's.", "The onsets rest on HSE06's gap, which is too narrow in such crystals, and leave out excitons, which lower a real edge and so take back much of that error, or reverse it. In our two tests, that gap lay 0.3 and 0.4 eV above the measured edge of absorption.", "Coordinates of k are in the reciprocal axes of the conventional cell.", "The remaining notes are on the crystal's structure and ground state.", "In a crystal of molecules, the gap in r²SCAN+rVV10 was typically 35 to 45% narrower than by G₀W₀ in our tests."], "structure": {"cell": {"a": 7.053, "b": 8.841, "c": 9.151, "alpha": 112.9, "beta": 106.39, "gamma": 88.09}, "sites": [["C", "2i", 0.0974, 0.1946, 0.185], ["C", "2i", 0.1133, 0.1931, 0.5013], ["C", "2i", 0.1734, 0.345, 0.3408], ["C", "2i", 0.1868, 0.3436, 0.4942], ["C", "2i", 0.2145, 0.4969, 0.1723], ["C", "2i", 0.2286, 0.49, 0.3271], ["C", "2i", 0.2598, 0.4872, 0.6399], ["C", "2i", 0.2665, 0.6411, 0.1647], ["C", "2i", 0.3007, 0.6349, 0.4756], ["C", "2i", 0.3161, 0.6289, 0.6305], ["C", "2i", 0.3347, 0.7847, 0.3109], ["C", "2i", 0.3523, 0.7814, 0.4628], ["H", "2i", 0.0775, 0.0916, 0.6403], ["H", "2i", 0.1665, 0.9869, 0.0504], ["H", "2i", 0.1604, 0.3877, 0.0588], ["H", "2i", 0.2678, 0.4833, 0.7582], ["H", "2i", 0.2523, 0.6464, 0.0459], ["H", "2i", 0.37, 0.7398, 0.742], ["H", "2i", 0.3704, 0.8981, 0.3016], ["H", "2i", 0.4041, 0.891, 0.5761], ["O", "2i", 0.0262, 0.0746, 0.3738], ["O", "2i", 0.0728, 0.8208, 0.9061], ["O", "2i", 0.1439, 0.196, 0.6508], ["O", "2i", 0.2314, 0.0914, 0.1506]], "relaxed_in": "r²SCAN+rVV10", "starting_structure": "a measured one from the Crystallography Open Database"}, "values": {"refractive_index_at_long_wavelengths": 1.8, "electronic_permittivity": 3.25, "refractive_index_at_589_nm": 1.89, "refractive_index_at_589_nm_by_polarisation": {"at 20° from a": 1.53, "at 55° from c": 1.93, "at 33° from b": 2.15}, "birefringence_at_long_wavelengths": 0.513, "birefringence_at_589_nm": 0.628, "abbe_number": 11, "onset_of_direct_absorption_at_1_per_μm_eV": 3.23, "onset_above_band_gap_eV": 0.1, "onset_of_direct_absorption_at_10_per_μm_eV": 3.5, "direct_absorption_at_589_nm_per_μm": 0, "efficiency_of_an_ideal_solar_cell_0.5_μm_thick_by_direct_absorption_percent": 2.6}, "ground_state": {"method": "r²SCAN+rVV10", "program": "dft", "energy_above_hull_meV_per_atom": 192, "magnetic_order": "none"}, "notes_on_the_results": {"notes": ["Every transition is moved up by 0.64 eV, which makes the least direct gap 3.19 eV, as in HSE06. The band gap in HSE06 is 3.13 eV, and without phonons nothing is absorbed between the two.", "The transition across r²SCAN+rVV10's least direct gap, at a point near k = (0.42, 0.51, −0.35), is weak: its Kane energy 2|p|²/m is 0.09 eV, as a mean over polarisations. The first transition at that point whose mean Kane energy is 1 eV or more lies 1.23 eV higher.", "Some polarisation reaches 1 per μm at 3.19 eV, and each has done so by 4.27 eV. But they don't all reach it at once until 4.45 eV.", "Up to 10 eV, the mean ε₂, smoothed by 0.1 eV, has 5 peaks, of which the lowest in energy and the most prominent are 1.7 at 3.6 eV, 11 at 4.6 eV, 3.5 at 5.5 eV and 2.0 at 7.9 eV.", "Sunlight (AM1.5G) offers 1.3 mA/cm² above the band gap of 3.13 eV, of which a film 500 nm thick on a mirror, with no reflection at its front, absorbs 1.0 by direct transitions. With only the radiative loss of a perfect absorber with that gap, a film's efficiency would be 2.6%.", "The remaining notes are on the crystal's structure and ground state.", "Its volume ends 6% smaller than in the measured structure from which it began. The calculation leaves out thermal and zero-point expansion."]}, "run_times": {"this_property": ["HSE06 single point with band energies (48 atoms, 24 k-points, bands at 6 k-points): 31 s on 32 vCPUs (Intel Xeon).", "r²SCAN+rVV10 single point with independent-particle optics (48 atoms, 36 k-points, 200 bands, k·p interpolation between the k-points): 68 s on 16 vCPUs (Intel Xeon).", "r²SCAN+rVV10 single point with independent-particle optics (48 atoms, 36 k-points, 1 k-point for the optics, 69 empty bands): 32 s on 16 vCPUs (Intel Xeon).", "Together these used 43 vCPU-minutes."]}}